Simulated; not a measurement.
{"formula": "Cs3KHg2F9", "space_group": "P-3m1", "property": "magnetocrystalline anisotropy and orbital moments", "method": {"name": "r²SCAN with spin–orbit coupling, by second variation with a local stand-in for r²SCAN's exchange–correlation kernel in the spins' response", "program": "dft", "known_error": "On 20 ferromagnetic metals in our tests, given their measured structures and orders, it had the measured easy direction for 15 and the anisotropy constant within a factor of two for 10, but another order can reverse its sign."}, "notes": ["These values belong to the calculated collinear order, which may well not be the real one, and another order would have others.", "The finest k-mesh has 1,152 points, with 166 empty bands and a smearing of 0.1 eV.", "An element's sites are numbered as they come in the structure.", "The remaining notes are on the crystal's structure and ground state.", "Without a U, r²SCAN can turn an insulating oxide or halide with moments into a metal.", "r²SCAN can give a metal moments that are too large, or that the real one lacks, and can choose the wrong order."], "caution": "The crystal's structure or ground state is in some doubt; see the notes after the results.", "structure": {"cell": {"a": 6.551, "c": 8.056}, "sites": [["Cs", "1a", 0, 0, 0], ["Cs", "2d", "1/3", "2/3", 0.3452], ["K", "1b", 0, 0, 0.5], ["Hg", "2d", "1/3", "2/3", 0.8446], ["F", "3e", 0.5, 0, 0], ["F", "6i", 0.1753, 0.8247, 0.689]], "relaxed_in": "r²SCAN", "starting_structure": "a calculated one from the Alexandria database"}, "values": {"anisotropy_constant_MJ_per_m3": null}, "ground_state": {"method": "r²SCAN", "program": "dft", "energy_above_hull_meV_per_atom": 8, "magnetic_order": "ferromagnetic", "kind_of_order_is_decided_in_this_method": false}, "notes_on_the_results": {"notes": ["None of the figures below is given as a value, since it is an oxide or a halide that comes out as a metal, which is often false and then spoils the anisotropy.", "Spin–orbit coupling is added to the collinear state by second variation. In r²SCAN the spin moments within atomic spheres are Hg 0.17, F1 0.10, F2 0.07 μB.", "The easy axis comes out as c. Spins at right angles to it, along a, cost 0.0120 meV per magnetic atom more, so K = 0.0128 MJ/m³, to within about 0.0200 from the k-points and their smearing.", "Orbital moments within atomic spheres, in second variation, with the spins along c and then along a, and positive where parallel to the atom's spin: Hg 0.075 and 0.072; F1 −0.007 and −0.007; F2 −0.004 and −0.004 μB.", "The remaining notes are on the crystal's structure and ground state.", "The magnetic order is undecided, since the lowest states are too close to rank with confidence.", "The Hg ions lie on a symmetry axis and, by a rough count from the net moment, may have their d level partly filled. Uniform strains that split it led to no clearly lower state, but no run started from a Jahn–Teller distortion that alternates from ion to ion. So r²SCAN could have missed a gap that needs such a distortion, or an order of the orbitals or charges.", "The ground state's Fermi level lies about 0.2 eV below a gap of about 2.8 eV, with 1 hole between them for every 15 atoms."]}, "run_times": {"this_property": ["r²SCAN single point with force-theorem magnetic anisotropy, 2 runs (15 atoms, 144 k-points, spin-polarised): 61 s and 1.8 min (1,152-point k-mesh for the non-self-consistent bands) on 16 vCPUs (Intel Xeon).", "pymatgen, Ewald sums of magnetic dipoles: 1 s on 4 vCPUs (AMD EPYC).", "Together these used 46 vCPU-minutes."]}}